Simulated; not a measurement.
{"formula": "LiSrAlF6", "space_group": "P2_1/c", "property": "refractive index and optical absorption", "method": {"name": "r²SCAN by independent particles, moved to HSE06's gap, without excitons, local fields, phonons or spin–orbit coupling", "program": "dft", "known_error": "In our tests on 54 crystals with direct gaps over 1.2 eV, it missed the refractive index measured below the gap by 3% on average, while Abbe numbers were about a quarter too high, and absorption near the edge was often only half the measured."}, "notes": ["The onsets rest on HSE06's gap, which is too narrow in such halides, and leave out excitons, which lower a real edge and so take back part of that error. In our tests on five, that gap lay from 1.5 eV under the measured edge of absorption to 0.3 above it.", "The remaining notes are on the crystal's structure and ground state.", "The gap of a halide in r²SCAN is typically 25 to 35% too narrow, by our tests."], "structure": {"cell": {"a": 5.032, "b": 10.172, "c": 8.38, "beta": 90.72}, "sites": [["Li", "4e", 0.2418, 0.0743, 0.1646], ["Sr", "4e", 0.1752, 0.6802, 0.0254], ["Al", "4e", 0.2668, 0.0986, 0.761], ["F", "4e", 0.0338, 0.5155, 0.8177], ["F", "4e", 0.0967, 0.2426, 0.2292], ["F", "4e", 0.1332, 0.1061, 0.9564], ["F", "4e", 0.3626, 0.1115, 0.5545], ["F", "4e", 0.3979, 0.5664, 0.2824], ["F", "4e", 0.4251, 0.6645, 0.6765]], "relaxed_in": "r²SCAN", "starting_structure": "a calculated one from the Materials Project"}, "values": {"refractive_index_at_long_wavelengths": 1.41, "electronic_permittivity": 1.99, "refractive_index_at_589_nm": 1.42, "birefringence_at_long_wavelengths": 0.008, "birefringence_at_589_nm": 0.008, "abbe_number": 130, "onset_of_direct_absorption_at_1_per_μm_eV": 9.92, "onset_above_band_gap_eV": 0.18, "onset_of_direct_absorption_at_10_per_μm_eV": 10.59, "direct_absorption_at_589_nm_per_μm": 0, "efficiency_of_an_ideal_solar_cell_0.5_μm_thick_by_direct_absorption_percent": 0.0}, "measured": ["Measured on LiSrAlF6 (colquiriite, P-31c): refractive index 1.4 (single crystal, Cr3+-doped laser crystal)."], "ground_state": {"method": "r²SCAN", "program": "dft", "energy_above_hull_meV_per_atom": 10, "magnetic_order": "none"}, "notes_on_the_results": {"notes": ["Every transition is moved up by 1.37 eV, which makes the least direct gap 9.74 eV, as in HSE06. That is also its band gap.", "The transition across r²SCAN's least direct gap, at Γ, is weak: its Kane energy 2|p|²/m is 0.01 eV, as a mean over polarisations. The first transition at that point whose mean Kane energy is 1 eV or more lies 0.13 eV higher.", "Some polarisation reaches 1 per μm at 9.88 eV, and at 10.18 eV all of them do, a spread of 0.30 eV. The first polarisation lies along b and the last at 33° from a, 90° apart.", "Up to 17 eV, the mean ε₂, smoothed by 0.1 eV, has a peak of 1.9 at 13.4 eV.", "The remaining notes are on the crystal's structure and ground state.", "The crystal lies 10 meV per atom above another structure of this formula, one from the Materials Project in space group P-31c."]}, "run_times": {"this_property": ["HSE06 single point with band energies (36 atoms, 12 k-points, bands at 6 k-points): 26 s on 16 vCPUs (AMD EPYC).", "r²SCAN single point with independent-particle optics (36 atoms, 54 k-points, 253 bands, k·p interpolation between the k-points): 60 s on 16 vCPUs (AMD EPYC).", "r²SCAN single point with independent-particle optics (36 atoms, 54 k-points, 1 k-point for the optics, 100 empty bands): 16 s on 16 vCPUs (AMD EPYC).", "Together these used 27 vCPU-minutes."]}}